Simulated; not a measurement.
{"series": "A molecule breaks one of a surface atom's bonds (the etchant: F₂; the proton's relay: none; the surface: Si(100)-(2×1), with one H on each dimer atom; the site: 1; the bond: to *Si (a back bond); the atom's bonds to the solid: 3)", "what_changes": "the atom's end groups", "about": "These values are gathered from the members' own records, and the series may have further members that aren't given here. A pair of members is compared in the methods that have both. The methods disagree on it if two put it in opposite orders, each by more than any stated margin, and it's otherwise too close to tell if one is within that margin. Signs are counted likewise. A percentage is null where the mean size is within the margin. Agreement between methods doesn't show that they're right.", "quantities": [{"quantity": "the reaction energy, in eV", "methods_and_checks": ["Plane-wave PAW DFT on slabs in the DFT code, with no zero-point terms. A learned potential proposed the structures, r²SCAN+rVV10 converged them, and any other method is a single point on those. Where 17 saddles from the same search were set against experiments, mostly for small molecules on silicon and metals, r²SCAN+rVV10's energy from the gas was off by 0.38 eV on average (70% of their mean size), and too low in 16. Against seven measured activation energies of eliminations from silanes, halodisilanes and germanes in the gas, r²SCAN+rVV10 with zero-point terms was off by 0.18 eV on average (8%), and missed our mark on the changes between like reactions (0.28 eV off, or about 100% of their mean size). On those molecules ωB97M-V (7%) and CCSD(T) (5%) met our marks. The highest step of one atom's removal didn't predict the measured activation energies of eight whole etches of Si and SiO₂, and missed our mark. Three of those, all by halogens or their atoms, had a stage for which no path to a stable product was found, and the other five were off by 0.8 eV on average (about 80%). RPBE has no dispersion term, so can put a state that dispersion binds, as it does a large adsorbed molecule, far too high. The methods' agreement is therefore also counted without it."], "members": [{"member": "F", "note": "Its own record lists a doubt. A search for the etchant's first reaction there has a record of its own.", "r²SCAN+rVV10": -7.27, "HSE06-D3(BJ)": -6.99, "rev-vdW-DF2": -6.88, "RPBE": -6.21, "ωB97M-V": -7.4}, {"member": "H", "note": "Its own record lists a doubt. A search for the etchant's first reaction there has a record of its own. It's to the lowest product found. The first search's product gives -6.92 eV in r²SCAN+rVV10.", "r²SCAN+rVV10": -7.0, "HSE06-D3(BJ)": -6.75, "rev-vdW-DF2": -6.66, "RPBE": -6.03, "ωB97M-V": -7.14}], "agreement": {"margin": 0.03, "all methods but RPBE": {"on_each_member's_sign": {"agree": 2, "disagree": 0}, "on_each_pair's_order": {"agree": 1, "disagree": 0}}, "all methods": {"on_each_member's_sign": {"agree": 2, "disagree": 0}, "on_each_pair's_order": {"agree": 1, "disagree": 0}}, "HSE06-D3(BJ) against r²SCAN+rVV10": {"on_each_member's_sign": {"agree": 2, "disagree": 0}, "on_each_pair's_order": {"agree": 1, "disagree": 0}, "mean_difference": 0.265, "mean_absolute_difference_as_percent_of_the_mean_size": 3.7, "mean_absolute_difference_in_changes_between_members_as_percent_of_their_mean_size": 11.1}, "rev-vdW-DF2 against r²SCAN+rVV10": {"on_each_member's_sign": {"agree": 2, "disagree": 0}, "on_each_pair's_order": {"agree": 1, "disagree": 0}, "mean_difference": 0.365, "mean_absolute_difference_as_percent_of_the_mean_size": 5.1, "mean_absolute_difference_in_changes_between_members_as_percent_of_their_mean_size": 18.5}, "ωB97M-V against r²SCAN+rVV10": {"on_each_member's_sign": {"agree": 2, "disagree": 0}, "on_each_pair's_order": {"agree": 1, "disagree": 0}, "mean_difference": -0.135, "mean_absolute_difference_as_percent_of_the_mean_size": 1.9, "mean_absolute_difference_in_changes_between_members_as_percent_of_their_mean_size": 3.7}, "RPBE against r²SCAN+rVV10": {"on_each_member's_sign": {"agree": 2, "disagree": 0}, "on_each_pair's_order": {"agree": 1, "disagree": 0}, "mean_difference": 1.01, "mean_absolute_difference_as_percent_of_the_mean_size": 14.2, "mean_absolute_difference_in_changes_between_members_as_percent_of_their_mean_size": 33.3}}}]}